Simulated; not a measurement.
{"formula": "YMn2BC", "space_group": "Cm", "property": "magnetocrystalline anisotropy and orbital moments", "method": {"name": "r²SCAN with spin–orbit coupling, in the projected form, by second variation, summed by tetrahedra, without the spins' canting", "program": "dft", "known_error": "On 20 ferromagnetic metals in our tests, given their measured structures and orders, it had the measured easy direction for 16 and the anisotropy constant within a factor of two for 10, but another order can reverse its sign. r²SCAN has no unique form for spins that can tilt. On 60 random magnets with small cells, in the DFT code but with smearing, older PAW data and coarser k-meshes, the spin–orbit part in its multicollinear form, which we trust less, differed from the projected form's by a median of 21%, and had the other sign for 6."}, "notes": ["These values belong to the calculated collinear order, which may well not be the real one, and another order would have others.", "The remaining notes are on the crystal's structure and ground state.", "The crystal's structure is within 0.1 Å of space group C2/m.", "r²SCAN can give a metal moments that are too large, or that the real one lacks, and can choose the wrong order."], "caution": "Some of these results are doubtful; see the notes after them.", "values": {"anisotropy_constant_MJ_per_m3": 0.069, "anisotropy_energy_meV_per_magnetic_atom": 0.013, "easy_axis": "[0.68 0 1]", "hard_axis": "[−0.65 0 1]", "direction_is_clear_of_the_k_point_error": false, "spin_magnetisation_T": 0.2, "orbital_moments_μB": {"spins along [0.68 0 1]": {"Mn3": 0.018, "Mn2": 0.019, "Mn1": 0.006, "Mn4": 0.007}, "spins along b": {"Mn3": 0.005, "Mn2": 0.004, "Mn1": 0.002, "Mn4": 0.003}}}, "structure": {"cell": {"a": 10.265, "b": 3.516, "c": 6.809, "beta": 91.47}, "sites": [["Y", "2a", 0, 0, 0], ["Y", "2a", 0.0871, 0, 0.4952], ["Mn", "2a", 0.3626, 0, 0.3123], ["Mn", "2a", 0.3716, 0, 0.6831], ["Mn", "2a", 0.7202, 0, 0.8147], ["Mn", "2a", 0.7208, 0, 0.1841], ["B", "2a", 0.2783, 0, 0.9645], ["B", "2a", 0.8153, 0, 0.5257], ["C", "2a", 0.5398, 0, 0.2498], ["C", "2a", 0.5452, 0, 0.7484]], "relaxed_in": "r²SCAN", "starting_structure": "a calculated one from the Alexandria database"}, "ground_state": {"method": "r²SCAN", "program": "dft", "energy_above_hull_meV_per_atom": 54, "magnetic_order": "ferrimagnetic"}, "notes_on_the_results": {"notes": ["In the calculated order, spins are opposed in all of the Mn1–Mn4 pairs at 2.43 Å and in all of the Mn3–Mn4 pairs at 2.52 Å. An element's sites are numbered as they come in the structure. The real crystal's pattern can be another.", "Spin–orbit coupling is added to the collinear state by second variation. In r²SCAN the spin moments within atomic spheres are Mn3 1.44, Mn2 1.26, Mn1 2.23, Mn4 −2.63, B1 −0.08, B2 −0.15, C2 −0.20 μB.", "The easiest direction comes out as [0.68 0 1]. Spins along b cost 0.0132 meV per magnetic atom more, and along [−0.65 0 1], the hardest, 0.0751. The barrier between the first two is K = 0.069 MJ/m³, to within about 0.039 from the k-points and how they are summed. K is too near its error, so which direction is easier isn't settled.", "In meV per magnetic atom, the energy along b less that along [0.68 0 1] is made of +0.0333 from spin–orbit coupling in second variation with smearing, −0.0045 from removing the smearing and −0.0155 from the dipolar fields between the atoms (without a sample's shape). Half the change in each element's spin–orbit energy is Y +0.0075, Mn +0.0263, B +0.0001, C +0.0003. That splits what two elements cause together equally between them, and would add up to the first part if second order were exact.", "Orbital moments are means over a site's atoms, projected on orthogonalised (Löwdin) atomic orbitals, in second variation, and positive where parallel to the atom's spin.", "The anisotropy field 2|K|/M would be 0.86 T and the hardness 1.45, but no field, magnetic hardness or energy product is given as a value, since K's sign isn't settled.", "The dipolar part is summed over the spin density of the run without spin–orbit coupling. It leaves out each atom's field on itself, taking an atom to be all the points that lie nearest to it. With touching spheres as the atoms, it would be −0.0168 meV per magnetic atom, in place of −0.0155.", "In its projected form, r²SCAN sees the spin density only along the direction that is being tested, so a tilt of the spins away from that direction has no exchange field. Symmetry lets the spins cant when they lie along some of these directions. The projected form leaves out the energy of that canting, which can exceed the whole anisotropy, and reverse its sign.", "The finest k-mesh has 2,592 points. The directions' energies are summed on it by tetrahedra, which have no smearing but converge more slowly with the k-mesh. The density, the spin and orbital moments and the elements' shares have a Gaussian smearing of 0.1 eV. The PAW data and the cutoff, of 528 eV, are the defaults of the DFT code.", "The anisotropy is for 0 K, and includes the dipolar energy. We haven't tested the orbital moments against measurements. The anisotropy belongs to the distorted crystal, and can be quite different in space group Cmcm, with which the relaxation began.", "The remaining notes are on the crystal's structure and ground state.", "The crystal's relaxation began in space group Cmcm with 10 atoms in the primitive cell, and didn't keep that symmetry.", "Against the structure on which the magnetic orders were first compared, the lowest one's relaxation strains the crystal by up to 1.6% and shifts atoms by up to 0.23 Å."]}, "run_times": {"this_property": ["r²SCAN single point (10 atoms, 324 k-points, spin-polarised): 63 s on 4 vCPUs (Intel Xeon).", "NumPy and SciPy, dipolar sum over the spin density: 6 s on 4 vCPUs (Intel Xeon).", "r²SCAN single point with force-theorem magnetic anisotropy, continued from the converged state (10 atoms, 324 k-points, 2,592-point k-mesh for the non-self-consistent bands, spin-polarised): 16 min on 4 vCPUs (Intel Xeon).", "Together these used 69 vCPU-minutes."]}}